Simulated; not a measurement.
{"formula": "MgPtAuZn", "space_group": "F-43m", "property": "Bader charges", "method": {"name": "r²SCAN, with Bader's analysis of the density", "program": "our DFT code", "known_error": "In our tests on over 100 crystals, our DFT code's and VASP's mean charges of an element differed by 0.01 e in the median, and by about 0.3 e at most, in perchlorates, where our DFT code's match a calculation with all the electrons."}, "notes": ["A Bader charge is not an oxidation state: in a salt it's usually smaller, and in an alloy it also counts how the atoms share the space.", "Our own script averages the atoms' charges, and gives any maximum of the density on a bond between two like atoms of a non-metal or metalloid to those atoms.", "Electrons between the atoms, as in an electride, count as an atom's unless the density has a maximum there.", "The values leave out spin–orbit coupling."], "values": {"mean_charges_e": {"Mg": 1.64, "Pt": -1.27, "Au": -0.94, "Zn": 0.57}, "mean_basin_volumes_Å3": {"Mg": 5.1, "Pt": 23.4, "Au": 22.2, "Zn": 11.5}}, "structure": {"cell": {"a": 6.289}, "sites": [["Mg", "4a", 0, 0, 0], ["Pt", "4c", 0.25, 0.25, 0.25], ["Au", "4d", 0.75, 0.75, 0.75], ["Zn", "4b", 0.5, 0.5, 0.5]], "relaxed_in": "r²SCAN", "starting_structure": "a calculated one from the Alexandria database"}, "ground_state": {"method": "r²SCAN", "program": "our DFT code", "energy_above_hull_meV_per_atom": 56, "magnetic_order": "none"}, "run_times": {"this_property": ["Our DFT code, r²SCAN single point with Bader charges (4 atoms, 15×15×15 k-mesh): 18 s on 4 vCPUs (Intel Xeon)."]}}